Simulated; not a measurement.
{"material": "amorphous La₈₁Si₁₉ oxide", "nominal_atomic_percent": {"La": 31.21, "O": 61.46, "Si": 7.32}, "how_its_cells_were_made": "The learned potential PET-MAD-S 1.6 cooled 6 melts of about 102 atoms (starting temperature 3700 to 3800 K) at 80 to 83 K/ps, with its pressure corrected to DFT's, to 45% of their starting temperature, and then to 300 K in a few ps. VASP, in r²SCAN+rVV10 without spin, then relaxed each glass's atoms and volume at 0 K. Springs kept the hot anions from pairing. So fast a quench leaves more disorder than a real glass has, and the composition may really crystallise or unmix.", "cell": "Number 4 of 6. One cell's values scatter about the glass's.", "atoms_in_the_cell": {"La": 32, "O": 64, "Si": 8}, "structure": {"method": "A learned potential's quench, last relaxed in r²SCAN+rVV10 by our DFT code.", "cubic_cell_side_angstrom": 11.82, "positions_angstrom": {"La": [[5.2, 7.56, 0.44], [8.44, 9.79, 1.37], [10.58, 2.83, 5.54], [1.54, 1.19, 7.4], [8.06, 5.19, 10.39], [1.19, 10.87, 4.11], [6.41, 1.1, 10.1], [10.71, 8.1, 10.34], [2.14, 7.08, 2.42], [10.13, 11.5, 9.83], [10.56, 5.9, 7.53], [3.23, 10.06, 9.82], [5.0, 6.67, 8.4], [9.52, 11.21, 5.64], [5.05, 5.5, 4.37], [4.24, 11.15, 1.8], [7.1, 8.65, 4.17], [1.69, 1.6, 0.34], [1.96, 5.12, 6.45], [4.56, 10.83, 6.05], [8.07, 8.72, 7.81], [8.38, 5.36, 2.21], [2.5, 2.3, 3.87], [0.88, 9.92, 0.66], [10.68, 8.02, 4.16], [9.92, 2.04, 1.5], [0.78, 8.89, 7.41], [7.08, 1.64, 4.61], [11.18, 2.99, 9.73], [4.59, 3.9, 1.2], [5.0, 3.1, 7.09], [2.18, 6.05, 10.53]], "O": [[2.8, 2.83, 6.21], [5.92, 1.87, 0.35], [11.18, 1.32, 11.37], [4.93, 8.27, 5.53], [2.82, 10.99, 7.67], [3.48, 1.76, 1.82], [9.11, 6.91, 9.16], [0.54, 2.95, 2.12], [5.59, 0.95, 6.34], [9.3, 3.99, 8.61], [5.88, 9.01, 8.93], [9.1, 9.98, 3.75], [6.86, 3.14, 8.72], [0.68, 4.28, 4.4], [10.31, 9.97, 11.79], [3.17, 4.48, 8.81], [8.83, 7.62, 2.59], [11.38, 9.87, 5.57], [8.96, 7.48, 5.92], [0.39, 6.87, 8.95], [0.58, 1.14, 5.24], [10.17, 9.55, 8.34], [5.91, 3.48, 4.93], [5.43, 10.7, 10.96], [7.53, 2.62, 2.33], [5.93, 5.92, 10.43], [10.17, 3.88, 3.22], [0.57, 7.19, 0.24], [0.13, 7.02, 6.04], [11.25, 1.0, 8.25], [6.14, 5.71, 1.79], [0.9, 9.63, 9.95], [6.15, 9.24, 2.17], [4.37, 5.29, 6.54], [3.67, 7.78, 10.24], [3.48, 4.32, 3.16], [0.16, 4.69, 11.39], [3.17, 8.94, 1.48], [7.25, 8.73, 11.26], [0.98, 11.77, 2.01], [4.27, 2.03, 9.28], [7.38, 10.16, 6.02], [11.74, 5.62, 2.14], [7.69, 10.78, 9.6], [2.48, 9.3, 5.42], [8.14, 0.5, 0.73], [3.48, 11.67, 4.12], [0.08, 3.9, 7.39], [9.04, 3.76, 0.25], [2.93, 7.54, 7.24], [3.12, 3.57, 11.25], [7.32, 6.16, 4.41], [2.91, 6.78, 4.66], [8.54, 2.07, 6.78], [6.27, 0.37, 2.61], [9.89, 6.34, 0.2], [9.12, 4.85, 5.85], [7.06, 6.27, 7.12], [9.45, 1.21, 4.24], [2.69, 11.37, 11.66], [3.38, 6.06, 0.77], [8.72, 1.6, 9.44], [1.68, 2.33, 9.57], [0.54, 8.84, 2.82]], "Si": [[8.06, 6.06, 5.85], [8.36, 2.68, 8.27], [11.41, 5.88, 0.5], [11.75, 4.18, 2.98], [6.57, 9.77, 10.23], [6.95, 1.34, 1.5], [3.12, 3.1, 9.7], [3.33, 7.96, 5.7]]}}, "density": {"method": "The volume that VASP's r²SCAN+rVV10 gave after the learned potential's quench.", "known_error": "It was 4% from the measured density (root mean square) in 45 oxide glasses and dense films.", "g_per_cm3": 5.72}, "thermal_conductivity": {"method": "Calculated by the harmonic theory of Allen and Feldman, in r²SCAN+rVV10 without spin, by our plane-wave PAW DFT code. That relaxed the cell's atoms again at its volume, to 0.003 eV/Å, and found its force constants by perturbation theory, at 500 eV and Γ. They were interpolated to 4×4×4 wavevectors, with the long-ranged forces of the Born charges. A mode's diffusivity sums its couplings to the others by the heat flux, and we gave that sum's delta function a Gaussian's standard deviation of 0.84 meV, which is four spacings of the lower half of the modes. The modes have Bose–Einstein statistics, and the structure is frozen at every temperature. Anharmonicity, the long free paths of sound waves, any electrons' heat and a film's interfaces are left out.", "known_error": "It usually reads low, and it failed its check on films. For about 55 bulk oxide glasses at room temperature, it gave a median 0.8 of the measured value, and 0.65 to 1.1 for eight in ten. About a quarter of those were measured as diffusivities, which we multiplied by our own heat capacities. For 19 oxide and nitride films the median was 0.8 too, but that range was 0.5 to 1.6, and it predicted the changes between one laboratory's films no better than assuming none. In–Zn and In–Ga–Zn oxides read 0.45 to 0.75, and no oxide of Hf or Zr could be checked. Other temperatures are nearly unchecked, and the cold values can be much lower still, as Si₃N₄'s was at 100 K.", "at_300_k_w_per_m_k": 0.684, "along_x_y_and_z_at_300_k_w_per_m_k": [0.663, 0.683, 0.704], "by_temperature_w_per_m_k": {"100 K": 0.402, "150 K": 0.522, "200 K": 0.6, "250 K": 0.65, "300 K": 0.684, "400 K": 0.724, "500 K": 0.746, "600 K": 0.759}}, "dielectric_response": {"method": "Perturbation theory in r²SCAN+rVV10 by our DFT code, on a shifted 2×2×2 mesh, with the ions' part from the harmonic modes at Γ. One soft mode can dominate that part in a cell.", "known_error": "These weren't themselves checked against measurements. In 356 oxide cells both constants were a median 2% above those of a method in VASP, whose static constant erred by about 25% against measured oxides. That one was 1.6 to 1.8 times too high for five of nine films with much La or Zr, and only 0.4 to 0.6 of the four highest measured constants, those of Nb₂O₅, SrTa₂O₆, LaLuO₃ and a bismuth borate.", "electronic_dielectric_constant": 3.92, "static_dielectric_constant": 20.8, "mean_born_charges_e": {"La": 4.04, "O": -2.41, "Si": 3.1}}, "run_times": ["r²SCAN+rVV10 relaxation, perturbation theory with a field and Allen–Feldman sums in our DFT code (104 atoms): 848 s on 16 vCPUs (AMD EPYC)."]}